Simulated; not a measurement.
{"formula": "SrCa6La", "space_group": "C2/m", "property": "orbital make-up of the electronic states", "method": {"name": "r²SCAN, with Löwdin's projections of the states", "program": "our DFT code", "known_error": "In our tests on 61 crystals, our DFT code and VASP agreed within 0.05 eV on a centre and 1 point on a share nine times in ten, but another choice of orbitals often changes a share by 10 to 60% of itself, and typically moves a centre by 0.1 eV, or by 0.3 for an early metal's d and 0.7 for a metal's p."}, "notes": ["Our DFT code projects the states on free atoms' orbitals, made orthogonal by Löwdin's method, and our own script averages over energy, so counts and shares are approximate.", "A shell's centre is the mean energy of the middle 80% of its filled states, over all its element's atoms, and its marks are the means around their 10% and 90% points. Its count includes its share of the bonds, so a formally empty shell has one too.", "Energies are from the Fermi level, and states are counted down to −12 eV, or −17 for La 5d. A shell may have gaps between its marks, so its centre is a mean and needn't be a level. Weight in a distant band can pull a mark far out, and the centre too.", "Densities of states are of both spins, and are converged to about 5%, except beside narrow peaks and in dips. Those at the Fermi level are averaged over about 0.1 eV, so beside a steep edge they take in its tail.", "The rest of the states lies in shells that aren't named, such as most elements' outer s, or in no orbital, as between the atoms. Most metals' empty p shells aren't projected on, so their neighbours' counts and shares take in part of that weight.", "The empty d shells of Sr and Ca are projected on for the shares, and not for the counts.", "The d shells of Sr, Ca and La are wide enough to take in part of the neighbours' states, so their weight in the filled states and at the Fermi level can be too high.", "The f shell of La is empty in the free atom, so its count is mixed in from other states, and its weight in the filled states and at the Fermi level depends much on the projection.", "The remaining notes are on the crystal's structure and ground state.", "r²SCAN can give a metal moments that are too large, or that the real one lacks, and can choose the wrong order."], "caution": "The crystal's structure or ground state is in some doubt; see the notes after the results.", "values": {"filled_shells": {"La 5d": {"electrons_per_atom": 3.1, "centre_eV": -0.71, "lower_mark_eV": -1.6, "upper_mark_eV": -0.2}, "La 4f": {"electrons_per_atom": 0.033, "centre_eV": null}}, "states_at_the_fermi_level_per_eV_per_atom": 0.9, "mean_states_per_eV_per_atom_in_ranges_from_the_fermi_level": {"−1.5 to 0 eV": 0.9, "−0.3 to 0 eV": 1.14, "0 to 0.3 eV": 0.9, "0 to 1.5 eV": 1.76}, "shares_at_the_fermi_level_percent": {"Ca 3d": 44, "La 5d": 15, "Sr 4d": 14, "La 4f": 1, "the rest": 27}, "states_at_the_fermi_level_per_eV_per_atom_of_its_element": {"Sr 4d": 0.99, "Ca 3d": 0.53, "La 5d": 1.06, "La 4f": 0.048}}, "structure": {"cell": {"a": 12.597, "b": 5.692, "c": 11.073, "beta": 115.94}, "sites": [["Sr", "2a", 0, 0, 0], ["Ca", "4i", 0.2469, 0, 0.8649], ["Ca", "4i", 0.2527, 0, 0.3846], ["Ca", "4i", 0.4976, 0, 0.2587], ["La", "2c", 0, 0, 0.5]], "relaxed_in": "r²SCAN", "starting_structure": "a calculated one from the Alexandria database"}, "ground_state": {"method": "r²SCAN", "program": "our DFT code", "energy_above_hull_meV_per_atom": 45, "magnetic_order": "antiferromagnetic"}, "notes_on_the_results": {"notes": ["La 4f's centre comes out at −0.43 eV, with marks at −1.2 and −0.1, but it holds too few electrons for those to be given as values.", "Within 1.5 eV of the Fermi level the density of states, per eV and atom and averaged over about 0.1 eV, is highest (3.58) at +1.45 eV. Within 1.5 eV of the Fermi level it is lowest (0.62) at the lower end of that range.", "The remaining notes are on the crystal's structure and ground state.", "In its magnetic order, a distortion strains the crystal by up to 0.4% and shifts atoms by up to 0.02 Å, which is averaged out in the structure that is given."]}, "run_times": {"this_property": ["Our DFT code, r²SCAN single point with density of states, 2 runs (16 atoms, 96 k-points, 490-point k-mesh for the density of states, spin-polarised): 4.5 to 5.3 min each on 16 vCPUs (AMD EPYC).", "Of these, the runs added for the analysis of the shells (methods run: r²SCAN) used 85 vCPU-minutes.", "Of these, the runs added for the analysis of the Fermi level (methods run: r²SCAN) used 71 vCPU-minutes.", "A calculation may also rest on runs that weren't added for it."]}}